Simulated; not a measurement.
{"series": "Exchange of X in MoX5 with NH3, in the gas", "what_changes": "the ligand X", "about": "These values are gathered from the members' own records, and the series may have further members that aren't given here. A pair of members is compared in the methods that have both. The methods disagree on it if two put it in opposite orders, each by more than any stated margin, and it's otherwise too close to tell if one is within that margin. Signs are counted likewise. A percentage is null where the mean size is within the margin. Agreement between methods doesn't show that they're right.", "quantities": [{"quantity": "the reaction's enthalpy at 298 K, in kJ/mol", "methods_and_checks": ["Single points, in Gaussian bases, on PBE0-D3(BJ) structures, with shared vibrational and spin–orbit terms. CCSD(T) is in a triple-zeta basis, with MP2's correction to quadruple zeta. A member may never have been made. The check that follows covers only the members that are marked as within it. On 30 measured exchange enthalpies (nearly all the mean, per ligand, of replacing all of a centre's halides, methyls or hydrides with HF or water), ωB97M-V is off by a mean of 5 kJ/mol (11%), and passes the marks that were set beforehand."], "members": [{"member": "MoF5 (X = F)", "ωB97M-V": -20.2, "PBE0-D3(BJ)": -25.1, "r²SCAN-D4": -13.8, "ωB97M(2)": -21.9, "CCSD(T)": -36.4}, {"member": "MoCl5 (X = Cl)", "ωB97M-V": -22.2, "PBE0-D3(BJ)": -15.8, "r²SCAN-D4": -12.8, "ωB97M(2)": -19.5, "CCSD(T)": -24.9}, {"member": "MoBr5 (X = Br)", "ωB97M-V": -7.1, "PBE0-D3(BJ)": 1.4, "r²SCAN-D4": -0.8, "ωB97M(2)": 5.9, "CCSD(T)": -3.4}], "agreement": {"margin": 4.0, "all methods": {"on_each_member's_sign": {"agree": 2, "disagree": 1}, "on_each_pair's_order": {"agree": 2, "disagree": 0, "too_close_to_tell": 1}}, "PBE0-D3(BJ) against ωB97M-V": {"on_each_member's_sign": {"agree": 2, "disagree": 0, "too_close_to_tell": 1}, "on_each_pair's_order": {"agree": 2, "disagree": 0, "too_close_to_tell": 1}, "mean_difference": 3.33, "mean_absolute_difference_as_percent_of_the_mean_size": 40.0, "mean_absolute_difference_in_changes_between_members_as_percent_of_their_mean_size": 88.7}, "r²SCAN-D4 against ωB97M-V": {"on_each_member's_sign": {"agree": 2, "disagree": 0, "too_close_to_tell": 1}, "on_each_pair's_order": {"agree": 2, "disagree": 0, "too_close_to_tell": 1}, "mean_difference": 7.37, "mean_absolute_difference_as_percent_of_the_mean_size": 44.6, "mean_absolute_difference_in_changes_between_members_as_percent_of_their_mean_size": 20.5}, "ωB97M(2) against ωB97M-V": {"on_each_member's_sign": {"agree": 2, "disagree": 1}, "on_each_pair's_order": {"agree": 2, "disagree": 0, "too_close_to_tell": 1}, "mean_difference": 4.67, "mean_absolute_difference_as_percent_of_the_mean_size": 35.2, "mean_absolute_difference_in_changes_between_members_as_percent_of_their_mean_size": 97.4}, "CCSD(T) against ωB97M-V": {"on_each_member's_sign": {"agree": 2, "disagree": 0, "too_close_to_tell": 1}, "on_each_pair's_order": {"agree": 2, "disagree": 0, "too_close_to_tell": 1}, "mean_difference": -5.07, "mean_absolute_difference_as_percent_of_the_mean_size": 45.7, "mean_absolute_difference_in_changes_between_members_as_percent_of_their_mean_size": 131.8}}}, {"quantity": "the saddle point's enthalpy over the separate reactants at 298 K, in kJ/mol", "methods_and_checks": ["Single points, in Gaussian bases, on PBE0-D3(BJ) structures, with shared vibrational and spin–orbit terms. CCSD(T) is in a triple-zeta basis, with MP2's correction to quadruple zeta. A member may never have been made. The check that follows covers only the members that are marked as within it. A check on 9 measured activation energies (of β-hydride elimination from alkyls of B, Al and Ga, and of the decay of SiH4, Si2H6 and GeH4) missed its marks, as only 5 gave a saddle in PBE0. With ωB97M-V added for such saddles, 9 of the same cases give one, and ωB97M-V is off by a mean of 10 kJ/mol (6.3%), and most on Si2H6, whose saddle lies under its products. Its changes between like molecules are 83% off, and too few are clear for a verdict. Any complex of the two reactants isn't calculated here. Where a Lewis acid meets a base such as NH3 or H2O, the barrier from their complex can be higher by 100 kJ/mol or more."], "members": [{"member": "MoF5 (X = F)", "note": "The saddle lies below the separate reactants, which first bind to each other.", "ωB97M-V": -3.8, "PBE0-D3(BJ)": -8.1, "r²SCAN-D4": -8.3, "ωB97M(2)": -2.8, "CCSD(T)": -11.1}, {"member": "MoCl5 (X = Cl)", "ωB97M-V": 21.1, "PBE0-D3(BJ)": 14.8, "r²SCAN-D4": 13.5, "ωB97M(2)": 21.9, "CCSD(T)": 19.7}, {"member": "MoBr5 (X = Br)", "ωB97M-V": 35.8, "PBE0-D3(BJ)": 23.3, "r²SCAN-D4": 19.2, "ωB97M(2)": 42.4, "CCSD(T)": 36.1}], "agreement": {"margin": 4.0, "all methods": {"on_each_member's_sign": {"agree": 2, "disagree": 0, "too_close_to_tell": 1}, "on_each_pair's_order": {"agree": 3, "disagree": 0}}, "PBE0-D3(BJ) against ωB97M-V": {"on_each_member's_sign": {"agree": 2, "disagree": 0, "too_close_to_tell": 1}, "on_each_pair's_order": {"agree": 3, "disagree": 0}, "mean_difference": -7.7, "mean_absolute_difference_as_percent_of_the_mean_size": 38.1, "mean_absolute_difference_in_changes_between_members_as_percent_of_their_mean_size": 20.7}, "r²SCAN-D4 against ωB97M-V": {"on_each_member's_sign": {"agree": 2, "disagree": 0, "too_close_to_tell": 1}, "on_each_pair's_order": {"agree": 3, "disagree": 0}, "mean_difference": -9.57, "mean_absolute_difference_as_percent_of_the_mean_size": 47.3, "mean_absolute_difference_in_changes_between_members_as_percent_of_their_mean_size": 30.6}, "ωB97M(2) against ωB97M-V": {"on_each_member's_sign": {"agree": 2, "disagree": 0, "too_close_to_tell": 1}, "on_each_pair's_order": {"agree": 3, "disagree": 0}, "mean_difference": 2.8, "mean_absolute_difference_as_percent_of_the_mean_size": 13.8, "mean_absolute_difference_in_changes_between_members_as_percent_of_their_mean_size": 14.6}, "CCSD(T) against ωB97M-V": {"on_each_member's_sign": {"agree": 2, "disagree": 0, "too_close_to_tell": 1}, "on_each_pair's_order": {"agree": 3, "disagree": 0}, "mean_difference": -2.8, "mean_absolute_difference_as_percent_of_the_mean_size": 14.8, "mean_absolute_difference_in_changes_between_members_as_percent_of_their_mean_size": 19.2}}}]}